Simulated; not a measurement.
{"film": "amorphous In–Ga–Zn oxide (In:Ga:Zn = 2:1:3)", "defect": "one H in an oxygen vacancy", "method": "Plane-wave PAW DFT in VASP 6.6.1, with the potentials In_d, Ga_d_GW, Zn, O and H, at 450 eV, in a periodic amorphous cell of about 72 metal atoms, made self-consistent at the one k-point (¼, ¼, ¼). Each run begins with a rough one in PBEsol, which in a charged cell gives a BRMIX warning, as it starts from neutral atoms. Every run is a single point at a structure that r²SCAN relaxed in our DFT code, in a cell that a learned potential had quenched. A defect's structure is a minimum from a search about one site. It needn't be the lowest there, nor its charge the stable one. The cell has one defect for about 100 O, and a uniform background cancels any charge. Its O are matched to the perfect film's by the least movement, which also names any vacant site, and a distance from the defect is from the nearest of that site and its H. r²SCAN and LAK are meta-GGAs, and HSE06 is a screened hybrid. A shift is a core electron's binding energy, as XPS sees it, less its element's mean in the perfect cell. An initial-state shift has no hole, and is that of the depth of r²SCAN's 1s level, for the metals too. A shift with the hole comes from the cost in total energy of taking an electron from one atom's O 1s, In 3d, Ga 2p or Zn 2p shell and out of the cell, while the valence electrons relax, without spin, and the atoms and the other core electrons are held. That cost less the 1s level's depth is set against its mean over eight O, or two atoms of that metal, drawn at random from the perfect cell, and the difference is added to the initial-state shift. A defect's cell is aligned with the perfect one on the levels of the half of the atoms that lie furthest from the defect. The atoms described are any hydroxyl's O, the nearest metal to any H on metal and, where electrons are trapped, the nearby metal or pair of metals whose spheres gain most s electrons in r²SCAN. Beside an H, those must also match the metals that hold the electrons in our DFT code. If that leaves no O or no metal, the most changed one is added, which is that within 4 Å whose 1s level the defect moves most, up or down. In, Ga and Zn count as bonded to O within 2.65, 2.35 and 2.5 Å, and to H within 2.45, 2.2 and 2.25, and H to O within 1.3.", "film's_making": "The film is modelled by 7 cubic, periodic and stoichiometric cells of 162 atoms, with no surface and no hydrogen of their own. A learned potential cooled each from a melt, at 10 K/ps from 1,900 to 700 K, at no pressure. 3 more of this film's cells were dropped for beginning to crystallise. r²SCAN relaxed the cells to zero pressure, though a cube keeps a shear stress of about 1 GPa, and aged them: it put a vacancy (neutral, and +2) or a proton at each O, or a hydride beside each metal atom, relaxed, undid that and relaxed again, and kept any form that was over 0.04 eV lower with no O–O or metal–metal bond. A wider search can still find lower ones. A sputtered or ALD film isn't made so, and its structure may differ.", "known_errors": "An initial-state shift can have the wrong sign beside a defect: in our first 450 or so defects, r²SCAN's hole added 0.4 to 1.0 eV at a hydroxyl, and took 0.3 to 1.0 eV from a metal with trapped electrons, 0.2 ± 0.1 from a hydride's metal and 0.1 ± 0.2 from an O beside a vacancy. Beside a charged defect that was alone, with no free carriers, the shifts would be roughly 0.2 eV higher for each positive charge and lower for each negative one, which can be 100% of them, and that isn't added. The few drawn atoms leave the zero of the shifts with a hole unsure by about 0.04 eV, or 8% of a shift of 0.5 eV. In five defects' cells, a cutoff of 600 eV or four k-points moved r²SCAN's shifts by at most 0.01 eV, or 2% of their mean size. Between gases, such shifts were within about 5% of those of PySCF with all electrons, though each metal had only two or three gases. No larger cell was tried, and no second code has repeated a film.", "lab_check": "Against hydroxyls' measured O 1s shifts in eight crystalline hydroxides and oxyhydroxides, r²SCAN's were 14% (0.16 eV) off on average, mostly too small, which passes our bar of 25%. LAK's and HSE06's were 12% off. In amorphous InGaZnO₄, ZnGa₂O₄ and ZnAl₂O₄, seven separations of O 1s from a metal's line, less the same in that metal's own oxide, were 92% (0.23 eV) off in r²SCAN, which misses that bar, though the sources themselves scatter by 0.1 to 0.3 eV. The shifts of metal–metal bonds in GaSe and InSe had the right sign and were 33% too small, but are too few for a test. No shift at a vacancy or a hydride was checked.", "series": "XPS shifts: single H atoms in oxygen vacancies in amorphous In–Ga–Zn oxide (In:Ga:Zn = 2:1:3)", "cell": {"name": "cell 3, site 121", "atoms_with_no_defect": "In24 Ga12 Zn36 O90", "side_Å": 12.69, "film's_density_g/cm³": 6.06}, "charge": "+1", "hydrogen_is": "H on metal", "metals_about_the_vacant_site_in_the_perfect_film": "In2Zn2", "atoms_within_4_Å_of_the_defect_or_described_below,_by_their_numbers_in_this_cell,_xyz_in_Å": "the vacant site: 0.27 0.10 -0.02; H 161: 0.00 0.00 0.00; Zn 58: -0.27 -1.77 -0.23; In 22: -1.26 0.70 1.21; In 5: 2.57 -0.38 0.27; Zn 41: 0.98 1.33 -2.10; O 123: 2.15 -0.24 -1.87; O 122: 1.55 -2.27 0.40; O 125: -2.01 -1.97 0.53; O 119: 1.16 2.74 -0.77; O 151: -2.93 0.51 -0.14; O 81: -0.84 -0.01 3.06; O 121: 0.25 -2.63 -1.83; O 124: -1.06 2.72 1.55; O 89: 2.49 -0.48 2.38; Zn 69: -2.32 1.27 -2.02; O 85: 2.00 2.23 1.86; O 143: -0.65 1.32 -3.08; Ga 29: -3.14 -1.27 -0.77; O 118: -2.28 -1.26 -2.39; Zn 42: 1.55 -1.63 -3.04; O 108: 3.89 1.19 -0.48; In 3: -0.61 3.94 -0.26; O 139: -2.28 3.05 -1.17", "atoms": [{"line": "O 1s of atom 123", "is": "the most changed O within 4 Å", "neighbours_(and_how_many_O_each_metal_has)": "Zn at 1.92 Å (4 O), Zn at 1.97 Å (4 O), In at 2.19 Å (5 O), In at 2.20 Å (6 O)", "from_the_defect_Å": 2.67, "in_the_perfect_film": "Zn at 1.89 Å (4 O), Zn at 2.00 Å (4 O), In at 2.12 Å (6 O), In at 2.26 Å (6 O)", "moved_from_there_Å": 0.1, "initial-state_shift_in_r²SCAN_eV": 0.62, "of_which_the_change_from_the_perfect_film_eV": 0.55, "shift_with_the_hole_eV": {"r²SCAN": 0.47, "LAK": 0.47, "HSE06": 0.48}}, {"line": "Zn 2p of atom 58", "is": "the nearest metal to an H on metal", "neighbours": "O at 1.89, 1.91 and 1.99 Å; H at 1.81 Å; nearest metal Ga at 2.96 Å", "from_the_defect_Å": 1.8, "in_the_perfect_film": "O at 1.90, 1.92, 1.98 and 2.03 Å; nearest metal Ga at 2.96 Å", "moved_from_there_Å": 0.05, "initial-state_shift_in_r²SCAN_eV": 0.83, "of_which_the_change_from_the_perfect_film_eV": 0.91, "shift_with_the_hole_eV": {"r²SCAN": 0.59, "LAK": 0.53, "HSE06": 0.61}}], "other_atoms_within_4_Å": {"columns": "the atom (and its neighbours), its distance from the defect in Å, its initial-state shift in r²SCAN, and the change in that from the perfect film, in eV", "rows": ["In 22 (3 O and 1 H, was 4 O) 1.88 0.81 0.53", "In 5 (5 O, was 6 O) 2.37 0.44 0.47", "Zn 41 (4 O) 2.52 0.30 0.43", "O 122 (In2GaZn) 2.73 0.35 0.36", "O 125 (GaZn2) 2.86 0.48 0.09", "O 119 (In2GaZn) 2.89 -0.06 0.10", "O 151 (InGaZn2) 2.97 0.74 0.06", "O 81 (In3) 3.17 -0.11 0.08", "O 121 (InZn3) 3.21 -0.21 0.20", "O 124 (In2Zn2) 3.31 0.12 0.12", "O 89 (In2Zn) 3.32 -0.36 0.18", "Zn 69 (4 O) 3.33 -0.03 0.03", "O 85 (InGaZn) 3.33 -0.01 0.07", "O 143 (InZn3) 3.41 0.29 0.14", "Ga 29 (4 O) 3.48 0.27 0.05", "O 118 (Ga2Zn) 3.54 -0.22 0.03", "Zn 42 (4 O) 3.72 -0.18 0.19", "O 108 (In3Zn) 3.81 0.19 0.24", "In 3 (6 O) 3.95 -0.06 0.02", "O 139 (In2Zn) 3.98 -0.48 0.05"]}, "initial-state_shifts_in_r²SCAN_of_the_cell's_89_O": {"mean_change_from_the_perfect_film_of_the_14_within_4_Å_eV": 0.16, "greatest_eV": {"here": 0.77, "at_the_same_sites_in_the_perfect_film": 0.71}, "number_over_+0.8_eV": {"here": 0, "at_the_same_sites_in_the_perfect_film": 0}}, "rough_addition_to_the_shifts_beside_the_defect_if_it_were_alone,_with_no_background_or_free_carriers,_as_a_point_charge_in_the_film's_calculated_static_permittivity_eV": 0.18, "mean_seconds_for_one_hole_on_16_vCPUs,_with_the_last_two_starting_from_r²SCAN's_orbitals": {"the start in PBEsol": 256, "r²SCAN": 530, "LAK": 632, "HSE06": 2974}, "run_times": ["r²SCAN ground state, with core levels and field gradients, in VASP, 2 runs (162 atoms): 637 to 890 s each on 16 vCPUs (AMD EPYC, Intel Xeon).", "single points with a core hole in r²SCAN, then LAK, then HSE06, in VASP, 2 runs (162 atoms): 3,432 to 5,354 s each on 16 vCPUs (AMD EPYC, Intel Xeon).", "LAK ground state, with core levels and field gradients, in VASP (162 atoms): 881 s on 16 vCPUs (AMD EPYC).", "HSE06 ground state, with core levels and field gradients, in VASP (162 atoms): 2,725 s on 16 vCPUs (Intel Xeon)."]}